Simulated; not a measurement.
{"formula": "PtCr2O6", "space_group": "Pnnm", "property": "electric field gradients and quadrupole couplings", "method": {"name": "r²SCAN+U (U = 1 eV on Cr)", "program": "dft", "known_error": "In our tests on 74 crystals, none a known magnet or with a U, 83 quadrupole couplings lay typically 10% from the measured ones, but small ones can be far off, and in four salts with nearly degenerate d orbitals Fe's Mössbauer splittings were mostly 1.6 to 3 times too large."}, "notes": ["The gradients are for atoms at rest. Vzz is the tensor's principal value of largest size. A coupling is the size of eQVzz/h, for the isotope's tabulated quadrupole moment Q (Stone, IAEA, INDC(NDS)-0833, 2021). A site's number counts its element's sites in the structure's order.", "Spin–orbit coupling is left out, which can move the gradients at and beside Pt. In our tests it moved some heavy elements' by next to nothing, and Bi's in Bi₂Se₃ by over half.", "The gradients are those of the magnetic state, whose order, uneven filling of the orbitals or slight distortion can give a site a gradient or an asymmetry that the structure's symmetry forbids. Where it makes a site's atoms differ, the largest is given. An NQR line leaves out the hyperfine field of that order, which would split it.", "The remaining notes are on the crystal's structure and ground state.", "r²SCAN+U can choose the wrong magnetic order, or give one to a crystal that really has none."], "caution": "Some of these results are doubtful; see the notes after them.", "values": {"sites": {"Pt": {"Vzz_1e21_V_per_m2": null}, "Cr": {"Vzz_1e21_V_per_m2": 4.28, "asymmetry": 0.94, "isotope": "53Cr", "quadrupole_coupling_size_MHz": 15.5, "highest_NQR_line_MHz": 8.82}, "O1": {"Vzz_1e21_V_per_m2": 7.2, "asymmetry": 0.43, "Vzz_axis": "towards a neighbouring Pt", "isotope": "17O", "quadrupole_coupling_size_MHz": 4.45, "highest_NQR_line_MHz": 1.29}, "O2": {"Vzz_1e21_V_per_m2": 7.38, "asymmetry": 0.76, "Vzz_axis": "towards a neighbouring Pt", "isotope": "17O", "quadrupole_coupling_size_MHz": 4.57, "highest_NQR_line_MHz": 1.26}}}, "structure": {"cell": {"a": 4.461, "b": 5.151, "c": 8.176}, "sites": [["Pt", "2a", 0, 0, 0], ["Cr", "4f", 0, 0.5, 0.1859], ["O", "4g", 0.2011, 0.3438, 0], ["O", "8h", 0.2366, 0.8254, 0.1724]], "relaxed_in": "r²SCAN+U (U = 1 eV on Cr)", "starting_structure": "a calculated one from the Alexandria database"}, "ground_state": {"method": "r²SCAN+U", "program": "dft", "energy_above_hull_meV_per_atom": 63, "magnetic_order": "ferromagnetic"}, "notes_on_the_results": {"notes": ["In 10²¹ V/m², Vzz comes out as −11.7 (asymmetry 0.02) at Pt. That isn't given as a value, since it's what is left of large parts that cancel, on which our codes have disagreed.", "By Löwdin's projections, O1's p orbital along the axis of Vzz holds 1.52 electrons, and the two across it 1.67 each on average; O2's p orbital along the axis of Vzz holds 1.52 electrons, and the two across it 1.68 each on average. These counts move charge from anions to cations, so they compare only between sites with like neighbours, and to about 0.03 electron. In our tests an imbalance of under 0.2 electron followed the gradient poorly.", "At Cr, a coarser mesh of k-points may change the gradient by up to a quarter, or by 0.04 × 10²¹ V/m² where it is small.", "Where the asymmetry is near 1, Vzz's sign and axis say little.", "The remaining notes are on the crystal's structure and ground state.", "The gap depends on the magnetic order: on the k-points of the final runs in r²SCAN+U, an order with opposed spins at +18.1 meV per Cr has a gap of about 0.6 eV, where the given order has none.", "The electrons with a U may settle in several states, and this is the lowest that a search found in this cell.", "The crystal comes out as a metal with its U, which suits insulators: a U favours moments, and an order of charges or orbitals that would open a gap can be missed."]}, "run_times": {"this_property": ["r²SCAN+U single point with electric field gradients, 2 runs (18 atoms, spin-polarised): 41 s (448 k-points) and 69 s (980 k-points) on 16 vCPUs (AMD EPYC).", "r²SCAN+U single point (18 atoms, 512 k-points, spin-polarised): 56 s on 16 vCPUs (AMD EPYC).", "Together these used 44 vCPU-minutes."]}}